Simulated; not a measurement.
{"formula": "Cu5O2(PO4)2", "space_group": "P-1", "property": "refractive index and optical absorption", "method": {"name": "r²SCAN by independent particles, moved to HSE06's gap, without excitons, local fields, phonons or spin–orbit coupling", "program": "dft", "known_error": "We have no test on magnets, and in our tests on 54 other crystals with direct gaps over 1.2 eV, it missed the refractive index measured below the gap by 3% on average."}, "notes": ["The onsets share the error of HSE06's gap. In our tests on nine magnetic oxides of copper, HSE06's gap was always wider than the measured one, by 1.4 eV on average.", "The remaining notes are on the crystal's structure and ground state.", "r²SCAN can choose the wrong magnetic order, or give one to a crystal that really has none."], "caution": "Some of these results are doubtful; see the notes after them.", "structure": {"cell": {"a": 5.242, "b": 5.263, "c": 7.628, "alpha": 82.73, "beta": 89.67, "gamma": 68.25}, "sites": [["Cu", "1a", 0, 0, 0], ["Cu", "2i", 0.1182, 0.7497, 0.6381], ["Cu", "2i", 0.2845, 0.3824, 0.0545], ["P", "2i", 0.4505, 0.844, 0.2893], ["O", "2i", 0.0475, 0.6829, 0.8848], ["O", "2i", 0.1889, 0.8989, 0.3988], ["O", "2i", 0.3032, 0.3765, 0.6112], ["O", "2i", 0.3782, 0.7524, 0.1128], ["O", "2i", 0.4929, 0.8901, 0.7599]], "relaxed_in": "r²SCAN", "starting_structure": "a measured one from the Crystallography Open Database"}, "values": {"refractive_index_at_long_wavelengths": 1.93, "electronic_permittivity": 3.74, "refractive_index_at_589_nm": 2.01, "refractive_index_at_589_nm_by_polarisation": {"at 34° from a": 1.89, "at 38° from c": 2.0, "at 46° from b": 2.13}, "birefringence_at_long_wavelengths": 0.199, "birefringence_at_589_nm": 0.232, "abbe_number": 15, "onset_of_direct_absorption_at_1_per_μm_eV": 3.58, "onset_above_band_gap_eV": 0.17, "onset_of_direct_absorption_at_10_per_μm_eV": 3.72, "direct_absorption_at_589_nm_per_μm": 0, "efficiency_of_an_ideal_solar_cell_0.5_μm_thick_by_direct_absorption_percent": 1.0}, "ground_state": {"method": "r²SCAN", "program": "dft", "energy_above_hull_meV_per_atom": 6, "magnetic_order": "antiferromagnetic"}, "notes_on_the_results": {"notes": ["Every transition is moved up by 2.37 eV, which makes the least direct gap 3.47 eV, as in HSE06. The band gap in HSE06 is 3.41 eV, and without phonons nothing is absorbed between the two.", "The transition across r²SCAN's least direct gap is forbidden or nearly so: its Kane energy 2|p|²/m is under 0.01 eV. No transition at that point up to 3.0 eV higher has a mean Kane energy of 1 eV.", "Some polarisation reaches 1 per μm at 3.56 eV, and at 3.71 eV all of them do, a spread of 0.14 eV.", "Up to 10 eV, the mean ε₂, smoothed, has a peak of 3.7 at 4.2 eV.", "The shift exceeds the gap that it corrects, so the strength of the absorption near the edge is uncertain. Where that absorption is strong, the index is uncertain too, even at long wavelengths. In a magnet one shift for all transitions is crude, and those within an ion's own shell, which colour many such crystals, are missing. Local fields, which are strong in a molecule or a molecular ion, would lower the index most along its bonds, and can halve the birefringence.", "The remaining notes are on the crystal's structure and ground state.", "Without a U, the gap in r²SCAN of a compound with moments on an open d shell can be several times too narrow."]}, "run_times": {"this_property": ["HSE06 single point with band energies (34 atoms, 24 k-points, bands at 5 k-points, spin-polarised): 27 min on 16 vCPUs (Intel Xeon).", "r²SCAN single point with independent-particle optics, 2 runs (34 atoms, 112 k-points, spin-polarised): 1.7 min (1 k-point for the optics, 42 empty bands) and 57 min (90 empty bands) on 16 vCPUs.", "Together these used 23 vCPU-hours."]}}